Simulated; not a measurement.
{"fragment": "Ru(tmm)(CO)3", "formula": "RuC7H6O3", "abbreviations": {"tmm": "trimethylenemethane, C4H6"}, "face": "Ru(10-11)", "about": "Part of a network of reactions for the thermal atomic layer deposition of Ru on itself. The slab was cut from the crystal at rev-vdW-DF2's lattice (a = 2.711, c = 4.276 Å), and is 6.5 Å thick, with its lowest 50% of atoms held. In rev-vdW-DF2 its surface energy is 10% above that of the lowest face that was tried, (0001). In rev-vdW-DF2's tests of this slab with Cl, CO and an adatom, a finer k-mesh than the energies' moved an energy of adsorption by up to 0.02 eV (1.0%), a wider cell (where the site was the same) by 0.008 eV (0.4%), and more held layers by 0.09 eV (4.8%), where the percentages are of those energies' mean size.", "method": "Plane-wave PAW DFT. rev-vdW-DF2 made the structures and vibrations, from starts that learned potentials proposed, and r²SCAN+rVV10, optB88-vdW and RPBE are single points on those structures. optB88-vdW is close kin to rev-vdW-DF2, so their agreement shows little, and RPBE has no dispersion, so it binds large fragments too weakly. A star marks what is adsorbed. Each fragment is alone in its cell on a clean face, where a film that grows is crowded and rough. Energies are electronic, with no zero-point energy unless they say so. The slab is Ru96, with its lowest 48 atoms held, in a cell of 1.59 nm² by 25 Å, with a dipole correction. Its k-mesh is 2×2 shifted for structures and 2×2 shifted for energies, which are extrapolated from a Gaussian smearing of 0.2 eV. Each energy had a search for lower electronic states. rev-vdW-DF2's also tested for a magnet, and the other methods have spin only where it found one. Free molecules and solids were relaxed in rev-vdW-DF2 too, in cells and meshes of their own, and each method has one cutoff for them and the slab. Atoms count as bonded within 1.22 times the sum of their covalent radii plus 0.1 Å, and hollows of different stacking aren't told apart. Wavenumbers are with the slab held still, so by the reduced mass the stretch of a bond to one of its atoms is too low, by up to about half where that atom is much the lighter.", "search": "The learned potential PET-MAD relaxed 112 starts, which were made by bringing the free molecule down onto the face, and as that could put its centre on the slab, 72 more that were docked. It then tried 96 changes to the lowest. Another learned potential relaxed 144 more starts. DFT relaxed 4 of the proposed structures.", "known_errors": ["Against 9 binding energies of H, O and small molecules on Ru, Rh and Ir, derived from measurements, the mean absolute error was 0.33 eV (29% of the mean size) in rev-vdW-DF2, 0.49 (43%) in r²SCAN+rVV10, 0.33 (29%) in optB88-vdW and 0.29 (25%) in RPBE. In rev-vdW-DF2, all of them were too strong. RPBE's error is mostly that of NH₃ and two alkanes, which it binds too weakly or not at all. In rev-vdW-DF2, 7 differences between them of over 0.2 eV (0.61 on average) were 25% off, and 100% had the right sign. So rev-vdW-DF2 missed our pass mark (0.2 eV and 25%, with differences under 50% off and 85% right in sign). Trends between faces are barely tested. No measured case had a halogen, a precursor or a large ligand, or was on Mo or a compound.", "In all 26 whole reactions that were checked against tabulated enthalpies (of metal halides, carbonyls and RuO₄), all four methods put the way from the gaseous precursor to the film too far uphill, by a mean 1.6 to 1.9 eV a molecule (47% to 57% of the mean size). Their spread doesn't show this error, and how it's shared among the steps is unknown.", "A random 75 early fragments were searched again, about three times as hard and from another seed. In rev-vdW-DF2 that found a state over 0.1 eV lower (3% of a mean formation energy) in 6 of them, by at most 0.8 eV. The larger ones among them had had about 50 to 65 starts on PET-MAD, where later ones have 112."], "first_starts_that_became_something_else_on_PET-MAD": {"Ru(tmm)(CO)2* + CO*": 5}, "adsorption_energy_eV": {"reaction": "Ru(tmm)(CO)3(g) → Ru(tmm)(CO)3*", "rev-vdW-DF2": -4.3, "r²SCAN+rVV10": -4.97, "optB88-vdW": -4.0, "RPBE": -1.7, "range": "3.27 eV, 87% of their mean size (0.97 eV without RPBE)", "signs": "agree"}, "formation_energy_eV": {"reaction": "Ru(solid) + 7 CH4(g) + 3 H2O(g) → Ru(tmm)(CO)3* + 14 H2(g)", "rev-vdW-DF2": 5.97, "r²SCAN+rVV10": 6.57, "optB88-vdW": 5.94, "RPBE": 9.1, "range": "3.16 eV, 46% of their mean size (0.63 eV without RPBE)", "signs": "agree"}, "desorption": {"about": "Whole, by detailed balance with an ideal gas, assuming that every collision sticks with no barrier, on 15 sites a nm². It may react sooner. The adsorbate's atoms vibrate harmonically on a rigid slab, with imaginary modes and those under 50 cm⁻¹ raised to that, which understates the entropy of what is loosely bound.", "°C": [200, 300, 400], "rev-vdW-DF2_zero_point_change_on_adsorbing_eV": -0.12, "free_energy_of_adsorption_at_10_Pa_eV": {"rev-vdW-DF2": [-2.9, -2.59, -2.28], "r²SCAN+rVV10": [-3.57, -3.26, -2.95], "optB88-vdW": [-2.6, -2.29, -1.98], "RPBE": [-0.3, 0.01, 0.32]}, "log10_rate_constant_per_s": {"rev-vdW-DF2": [-27.2, -19.1, -13.4], "r²SCAN+rVV10": [-34.3, -24.9, -18.4], "optB88-vdW": [-24.0, -16.4, -11.2], "RPBE": [0.5, 3.8, 6.1], "range": [34.8, 28.7, 24.5], "range_without_RPBE": [10.3, 8.5, 7.2]}}, "in_rev-vdW-DF2": {"bonded": "Ru to 4 Ru; C to 2 Ru (×3); O to 1 Ru; O to 2 Ru", "bonds_to_the_slab_Å": {"Ru1–Ru(s)": [2.72, 2.75, 2.85, 2.9], "C6–Ru(s)": [2.14, 2.46], "C12–Ru(s)": [2.05, 2.25], "O13–Ru(s)": [2.21], "C16–Ru(s)": [1.98, 2.04], "O17–Ru(s)": [2.2, 2.31]}, "own_bonds_Å": {"Ru1–C2": 2.22, "Ru1–C5": 2.26, "C2–C5": 1.44, "C5–C6": 1.5, "Ru1–C9": 2.28, "C5–C9": 1.43, "Ru1–C12": 2.04, "C12–O13": 1.25, "Ru1–C14": 1.9, "C14–O15": 1.15, "Ru1–C16": 2.22, "C16–O17": 1.3}, "bader_charge_e": -1.28, "bader_charges_e": {"Ru1": 0.61, "C2": -0.12, "C5": -0.06, "C6": -0.27, "C9": -0.13, "C12": 0.45, "O13": -1.07, "C14": 0.98, "O15": -1.1, "C16": 0.27, "O17": -1.05}, "work_function_eV": {"clean": 5.2, "with_it": 4.88}, "d_band_centre_of_the_bonded_atoms_when_clean_eV": -1.37, "largest_move_of_a_slab_atom_Å": 0.13, "wavenumbers_cm-1": "52 64 87 90 100 141 157 173 180 214 274 283 309 323 334 372 381 392 410 421 430 447 453 490 543 564 580 648 748 787 804 898 940 959 993 1040 1120 1184 1248 1295 1330 1427 1431 1448 2000 2529 2738 3022 3029 3109 3117", "poses_and_their_eV_above_it_on_the_structures_mesh": [["Ru to 4 Ru; C to 2 Ru (×3); O to 1 Ru; O to 2 Ru", 0.0], ["Ru to 4 Ru; C to 1 Ru; C to 2 Ru (×2); O to 2 Ru (×2)", 0.18]], "structure_Å": "Ru1 0.00 0.00 1.96; C2 -1.25 -1.38 3.15; H3 -1.39 -2.39 2.75; H4 -0.91 -1.34 4.19; C5 -2.12 -0.34 2.68; C6 -3.27 -0.62 1.76; H7 -4.12 0.08 1.97; H8 -3.65 -1.67 1.98; C9 -1.73 0.97 3.10; H10 -1.37 1.10 4.12; H11 -2.22 1.84 2.66; C12 1.10 -1.65 1.50; O13 1.91 -2.37 2.12; C14 1.09 0.30 3.49; O15 1.75 0.47 4.41; C16 1.25 1.66 1.17; O17 2.08 2.57 1.59; Ru(s) 1.74 0.21 -0.17; Ru(s) 0.03 -1.90 -0.23; Ru(s) -0.36 1.89 0.03; Ru(s) -2.08 -0.20 0.02; Ru(s) -3.76 -2.30 0.03; Ru(s) 2.67 -2.33 0.05; Ru(s) 3.48 2.29 -0.24; Ru(s) 1.43 4.04 0.08"}, "run_times": ["a search for a fragment's poses with the learned potential PET-MAD (113 atoms): 3,097 s on 16 vCPUs (Intel Xeon).", "relaxations with a learned potential, and not DFT (113 atoms): 43 s on one shared H100.", "rev-vdW-DF2 relaxation of a slab, 5 runs (96 to 113 atoms): 107 to 948 s each on 16 vCPUs (AMD EPYC, Intel Xeon).", "rev-vdW-DF2 single point on a slab, with a search for lower electronic states, 3 runs (96 to 113 atoms): 45 to 627 s each on 16 vCPUs (AMD EPYC, Intel Xeon).", "r²SCAN+rVV10 single point on a slab, with a search for lower electronic states, 2 runs (96 to 113 atoms): 422 to 450 s each on 16 vCPUs (Intel Xeon).", "optB88-vdW single point on a slab, with a search for lower electronic states, 2 runs (96 to 113 atoms): 58 to 105 s each on 16 vCPUs (AMD EPYC).", "RPBE single point on a slab, with a search for lower electronic states, 2 runs (96 to 113 atoms): 39 to 46 s each on 16 vCPUs (AMD EPYC).", "rev-vdW-DF2 force constants of an adsorbate by finite differences in the DFT code, 3 runs (113 atoms): 1,183 to 2,929 s each on 16 vCPUs (AMD EPYC, Intel Xeon)."]}